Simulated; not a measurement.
{"formula": "Bi2TeS5", "space_group": "Cmcm", "property": "dielectric response", "method": {"name": "r²SCAN perturbation theory for the field, and r²SCAN+rVV10 finite displacements for the vibrations, at 0 K", "program": "dft", "known_error": "In our tests of r²SCAN on salts of Pb or Bi, without spin–orbit coupling, the electronic permittivity was typically 26% too low where it was over 10 (6 crystals)."}, "notes": ["The indices and the reflectance, at normal incidence, hold well below the gap and above the vibrations, and the polarisability is by Clausius and Mossotti's relation. A single permittivity is a mean over directions, and the single index and the reflectance follow from the mean electronic permittivity. The principal indices are listed lowest first, and the birefringence is their spread.", "Tensors have x along a and y in the plane of a and b, and a Born tensor is that of the atom at its site's listed position, with a row for each direction of the field. An element's sites are numbered in the structure's order.", "The listed frequencies are harmonic, at Γ and transverse, with each degenerate set given once, and a negative one is imaginary. Stability away from Γ wasn't calculated.", "The remaining notes are on the crystal's structure and ground state.", "The ground state's two gaps alone don't show whether spin–orbit coupling has inverted the bands.", "Without spin–orbit coupling, the gap in r²SCAN+rVV10 of a compound of Pb, Bi or Po can be far wider than the real one, as it is in PbTe and Bi₂Te₃."], "caution": "Some of these results are doubtful; see the notes after them.", "values": {"static_permittivity": null, "electronic_permittivity": 14.8, "ionic_permittivity": null, "refractive_index": 3.84, "principal_refractive_indices": [2.65, 3.2, 5.201], "birefringence": 2.551, "reflectance_below_the_gap": 0.345, "electronic_polarisability_Å3_per_formula_unit": 47.7, "static_permittivity_tensor": null, "electronic_permittivity_tensor": [[27.0, 0, 0], [0, 7.02, 0], [0, 0, 10.2]], "born_charges_e": [{"site": "Bi", "mean": 5.42, "tensor": [[7.28, 0, 0], [0, 3.77, 0.71], [0, 1.28, 5.23]]}, {"site": "Te", "mean": 6.3, "tensor": [[10.76, 0, 0], [0, 1.74, 0], [0, 0, 6.4]]}, {"site": "S1", "mean": -5.27, "tensor": [[-10.79, 0, 0], [0, -1.23, 0], [0, 0, -3.79]]}, {"site": "S2", "mean": -2.25, "tensor": [[-0.04, 0, 0], [0, -2.42, -0.38], [0, -1.4, -4.28]]}, {"site": "S3", "mean": -3.69, "tensor": [[-7.23, 0, 0], [0, -1.61, -0.29], [0, -0.05, -2.24]]}], "infrared_active_frequencies_cm-1": [-179, 30, 54, 60, 76, 76, 89, 100, 109, 126, 159, 183, 200, 236, 266, 279, 332, 366], "permittivity_that_each_adds": null, "other_optical_frequencies_cm-1": [-179, 29, 34, 45, 45, 46, 57, 68, 69, 69, 74, 85, 88, 94, 105, 115, 120, 148, 162, 213, 236, 236, 244, 257, 261, 363, 364], "highest_polar_longitudinal_frequency_cm-1": 378}, "structure": {"cell": {"a": 5.502, "b": 13.951, "c": 12.69}, "sites": [["Bi", "8f", 0, 0.1678, 0.0675], ["Te", "4c", 0, 0.8341, 0.25], ["S", "4c", 0, 0.2904, 0.25], ["S", "8f", 0, 0.0522, 0.6133], ["S", "8f", 0, 0.3144, 0.5579]], "relaxed_in": "r²SCAN+rVV10", "starting_structure": "a calculated one from the Alexandria database"}, "ground_state": {"method": "r²SCAN+rVV10", "program": "dft", "energy_above_hull_meV_per_atom": 122, "magnetic_order": "none"}, "notes_on_the_results": {"notes": ["Light that passes straight through the layers has indices of 3.200 and 5.201, which differ by 2.001. The least direct gap is only 0.49 eV in r²SCAN+rVV10, whose gaps are usually too narrow, and spin–orbit coupling is left out, so the electronic permittivity and the figures that follow from it may be far off.", "The static permittivity is too unsure to count as a result. A vibration at Γ is imaginary, at 179i cm⁻¹, so in r²SCAN+rVV10 the crystal would distort, unless zero-point motion or heat holds it. The ions' response holds only at a minimum. Moving the atoms along the vibration at 179i cm⁻¹ would lower the space group to Ama2. From the electrons and the real vibrations alone, the static permittivity would be 128 along a, 12.0 along b and 57.1 along c, with a mean of 65.9. That leaves out a polar vibration that came out imaginary or at zero, so a real crystal's value may be far higher for a field along that vibration's dipole.", "The lowest optical vibration's kinetic energy is 75% S and 24% Te, and the highest one's 85% S and 15% Te.", "By site, the lowest vibration's kinetic energy is 74% S1 and 24% Te.", "Spin–orbit coupling may invert the bands, and these values, which leave it out, could then be far off.", "The structure's symmetry forbids piezoelectricity."]}, "run_times": {"this_property": ["r²SCAN+rVV10 finite-difference Γ-point phonons with their ground state (16 atoms, 80 k-points): 2.5 min on 16 vCPUs (AMD EPYC).", "r²SCAN DFPT permittivity and Born charges with their ground state (16 atoms, 80 k-points, 270-point k-mesh for the density and further k-points of its own for the field's response): 11 s on one H100 GPU.", "Together these used 40 vCPU-minutes and 11 s of an H100."]}}